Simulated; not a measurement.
{"formula": "K2BaUI8", "space_group": "P2/m", "property": "orbital make-up of the electronic states", "method": {"name": "r²SCAN+U (U = 1 eV on uranium), with Löwdin's projections of the states", "program": "dft", "known_error": "We haven't tested it with a U on an f shell, and without a U another choice of orbitals often changes a share by 10 to 60% of itself, and typically moves a centre by 0.1 eV, or by 0.3 for an early metal's d and 0.7 for a metal's p."}, "notes": ["The DFT code projects the states on free atoms' orbitals, made orthogonal by Löwdin's method, and our own script averages over energy, so counts and shares are approximate.", "A shell's centre is the mean energy of the middle 80% of its filled states, over all its element's atoms, and its marks are the means around their 10% and 90% points. Its count includes its share of the bonds, so a formally empty shell has one too.", "Energies are from the valence-band top, and states are counted down to −12 eV, or −17 for K 3p, Ba 5p, U 6d and I 5p. A shell may have gaps between its marks, so its centre is a mean and needn't be a level. Weight in a distant band can pull a mark far out, and the centre too.", "The U lowers the filled states of the shell that it acts on and raises the empty ones, so these figures depend on its size.", "In reality the 5f states of U are much changed by spin–orbit coupling and by correlation, which are left out, so their figures are only a rough guide.", "The shares of the highest filled and the lowest empty state are means over any states that are degenerate with them. Those within 0.3 eV can differ, since a flatter band nearby can outweigh that state.", "The rest of the states lies in shells that aren't named, such as most elements' outer s, or in no orbital, as between the atoms. Most metals' empty p shells aren't projected on, so their neighbours' counts and shares take in part of that weight.", "The empty d shell of Ba is projected on for the shares, and not for the counts.", "The d shells of Ba and U are wide enough to take in part of the neighbours' states, so their weight in the filled states can be too high.", "These states are calculated without spin–orbit coupling, which would split Ba 5p and I 5p.", "The remaining notes are on the crystal's structure and ground state.", "The ground state's moments on uranium are the spins alone, without the orbital moments that spin–orbit coupling brings. The real moments on uranium, and their order, may be quite different, or they may vanish.", "In our tests on UO₂, CeO₂ and CeF₃, the gap in r²SCAN+U was about 1 to 3 eV too narrow (against the measured gaps in Chen and Kaltsoyannis, J. Phys. Chem. C 126, 11426, 2022; Lukens et al., Chemical Science, 2023; and Itoh et al., Journal of Luminescence, 2009).", "r²SCAN+U can choose the wrong magnetic order, or give one to a crystal that really has none."], "caution": "The crystal's structure or ground state is in some doubt; see the notes after the results.", "structure": {"cell": {"a": 7.432, "b": 10.066, "c": 8.285, "beta": 91.02}, "sites": [["K", "2i", 0, 0.2536, 0], ["Ba", "1g", 0.5, 0, 0.5], ["U", "1h", 0.5, 0.5, 0.5], ["I", "2m", 0.2337, 0, 0.1743], ["I", "2n", 0.2775, 0.5, 0.1902], ["I", "4o", 0.2606, 0.2851, 0.6358]], "relaxed_in": "r²SCAN+U (U = 1 eV on uranium)", "starting_structure": "a calculated one from the Alexandria database"}, "values": {"filled_shells": {"K 3p": {"electrons_per_atom": 6.0, "centre_eV": -12.83, "lower_mark_eV": -12.9, "upper_mark_eV": -12.8}, "Ba 5p": {"electrons_per_atom": 6.0, "centre_eV": -12.48, "lower_mark_eV": -12.6, "upper_mark_eV": -11.6}, "U 6d": {"electrons_per_atom": 2.4, "centre_eV": null, "lower_mark_eV": null, "upper_mark_eV": -1.7}, "U 5f": {"electrons_per_atom": 2.8, "centre_eV": -1.09, "lower_mark_eV": -1.7, "upper_mark_eV": -0.4}, "I 5p": {"electrons_per_atom": 5.5, "centre_eV": -1.21, "lower_mark_eV": -2.4, "upper_mark_eV": -0.3}}, "shares_within_0.3_eV_of_the_valence_band_top_percent": {"I 5p": 95, "U 5f": 2, "Ba 5d": 1, "the rest": 1}, "shares_within_0.3_eV_of_the_conduction_band_bottom_percent": {"U 5f": 92, "I 5p": 7}, "shares_of_the_highest_filled_state_percent": {"I 5p": 97, "U 5f": 2, "the rest": 1}, "shares_of_the_lowest_empty_state_percent": {"U 5f": 94, "I 5p": 6}, "other_spins_edge_below_the_valence_band_top_eV": 0.01, "other_spins_edge_above_the_conduction_band_bottom_eV": 1.18, "top_and_bottom_have_opposite_spins": false}, "ground_state": {"method": "r²SCAN+U", "program": "dft", "energy_above_hull_meV_per_atom": 76, "magnetic_order": "ferromagnetic", "kind_of_order_is_decided_in_this_method": false}, "notes_on_the_results": {"notes": ["Part of U 6d lies far down, among the s bands, which pull its lower mark down to −11.6 eV, and can pull its centre too, which comes out at −3.18 eV, so neither is given as a value.", "The highest energy at which K 3p holds most of the states is −12.77 eV, and the next band begins 0.10 eV above that. The highest energy at which Ba 5p holds most of the states is −12.47 eV, and the next band begins 0.40 eV above that.", "The remaining notes are on the crystal's structure and ground state.", "The magnetic order is undecided, since the lowest states are too close to rank with confidence. The spins lie 7.4 Å or more apart and hardly couple, so they would be paramagnetic at all but the lowest temperatures.", "The electrons with a U may settle in several states, and this is the lowest that a search found in this cell."]}, "run_times": {"this_property": ["r²SCAN+U single point with density of states, 2 runs (12 atoms, 36 k-points, 336-point k-mesh for the density of states, spin-polarised): 1.8 to 2.9 min each on 16 vCPUs.", "Of these, the runs added for the analysis of the shells (methods run: r²SCAN+U) used 46 vCPU-minutes.", "Of these, the runs added for the analysis of the band edges (methods run: r²SCAN+U) used 29 vCPU-minutes.", "A calculation may also rest on runs that weren't added for it."]}}